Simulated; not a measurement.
{"formula": "BaScS2F", "space_group": "P4/mmm", "property": "spin–orbit splittings at the band edges", "method": {"name": "r²SCAN with spin–orbit coupling", "program": "dft", "known_error": "In our tests on 11 semiconductors with no atom heavier than tellurium, r²SCAN's split-off energies were typically 5% under the measured ones (in Carrier and Wei, arXiv:cond-mat/0403409), while its gaps are usually too narrow, and its spin splittings have had only one test against measurement (Sakano et al., arXiv:1205.3005)."}, "notes": ["The bands, and so the gap, were made self-consistent with spin–orbit coupling, with no atom moved.", "The crystal has an inversion, which with time reversal keeps every level twofold, so no band's spins are split.", "The remaining notes are on the crystal's structure and ground state.", "The gap in r²SCAN is typically 20 to 30% too narrow, by our tests."], "values": {"r²SCAN_gap_without_the_coupling_eV": 1.63, "r²SCAN_gap_with_the_coupling_eV": 1.63, "valence_top_at": "A", "conduction_bottom_at": "Γ", "valence_spin_splitting_meV": 0, "valence_spin_splitting_coefficient_α_eV_Å": 0, "conduction_spin_splitting_meV": 0, "conduction_spin_splitting_coefficient_α_eV_Å": 0}, "structure": {"cell": {"a": 5.106, "c": 4.153}, "sites": [["Ba", "1a", 0, 0, 0], ["Sc", "1d", 0.5, 0.5, 0.5], ["S", "2e", 0, 0.5, 0.5], ["F", "1c", 0.5, 0.5, 0]], "relaxed_in": "r²SCAN", "starting_structure": "a calculated one from the Alexandria database"}, "ground_state": {"method": "r²SCAN", "program": "dft", "energy_above_hull_meV_per_atom": 0, "magnetic_order": "none"}, "notes_on_the_results": {"notes": ["Without the coupling, neither edge is a threefold level that lies clear of the other bands, so no split-off energy is given."]}, "run_times": {"this_property": ["r²SCAN+SOC single point with band energies (5 atoms, 96 k-points, with a search for the band edges over many further k-points): 5 s on 16 vCPUs (AMD EPYC)."]}}